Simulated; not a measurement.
{"formula": "Cu4FeGe2S7", "space_group": "C2", "property": "surface energy and band edges", "of": {"face": "(2 0 1)", "terminations": ["Cu, with S at 0.93 Å beneath it as cut", "Cu, with S at 0.30 Å and S at 0.93 Å beneath it as cut"]}, "method": {"name": "r²SCAN on a slab, with HSE06 for the band edges that are marked so", "program": "dft"}, "notes": ["The cut isn't flat, but goes round some atoms.", "The cut breaks 12.1 Cu–S (2.28 to 2.30 Å) and 1.7 Ge–S (2.33 Å) bonds per nm², for the two new faces together.", "The slab's two sides differ, so its energy and stress are their means, and any pair of numbers is in the order of the terminations.", "The slab is bare and stoichiometric. A learned potential (PET-OMat) chose its cut and starting positions, from which r²SCAN relaxed it, with its middle held.", "The remaining notes are on the crystal's structure and ground state.", "r²SCAN can choose the wrong magnetic order, or give one to a crystal that really has none."], "caution": "Some of these results are doubtful; see the notes after them.", "values": {"mean_surface_energy_J_per_m2": null, "ionisation_energy_eV": null, "electron_affinity_eV": null}, "structure": {"cell": {"a": 11.708, "b": 5.315, "c": 8.343, "beta": 98.55}, "sites": [["Cu", "4c", 0.1422, 0, 0.4335], ["Cu", "4c", 0.2118, 0.5029, 0.1429], ["Fe", "2a", 0, 0.0105, 0], ["Ge", "4c", 0.0754, 0.5195, 0.7167], ["S", "2b", 0, 0.2617, 0.5], ["S", "4c", 0.0705, 0.7556, 0.2168], ["S", "4c", 0.1445, 0.2593, 0.9229], ["S", "4c", 0.2171, 0.7508, 0.6444]], "relaxed_in": "r²SCAN", "starting_structure": "a calculated one from the Open Quantum Materials Database", "slab": {"atoms": 140, "thickness_A": 22.2, "surface_cell": {"a": 10.63, "b": 11.2, "gamma": 103.7}}}, "ground_state": {"method": "r²SCAN", "program": "dft", "energy_above_hull_meV_per_atom": 0, "magnetic_order": "antiferromagnetic"}, "notes_on_the_results": {"notes": ["The slab, or the cell that it's set against, may not have kept the crystal's state of spins and orbitals, since the slab has under a quarter of that cell's gap. So its figures are unreliable, and none is given as a value.", "The remaining notes are on the crystal's structure and ground state.", "Without a U, the gap in r²SCAN of a compound with moments on an open d shell can be several times too narrow."], "on_the_method": {"known_error": "None applies, since it gives no value."}}, "run_times": {"this_property": ["The learned potential PET-OMat, first guess at the structure, which DFT may not use (28 atoms): 10 s on 4 vCPUs (AMD EPYC).", "The learned potential PET-OMat, screening and relaxations of candidate slabs, 7 runs: from 13 s (at most 96 atoms) to 5.3 min (at most 172 atoms, 8 faces) on 16 vCPUs (AMD EPYC), summing to 14 min.", "r²SCAN relaxation in a fixed cell, 5 runs (spin-polarised, cell with vacuum): from 1.9 min (56 atoms, 9 k-points, 5 steps) to 11 min (140 atoms, 6 k-points, 6 steps) on 16 vCPUs, summing to 32 min.", "r²SCAN relaxation in a fixed cell, 2 runs (12 k-points, spin-polarised, cell with vacuum, 5 steps): 7.5 min (112 atoms) and 19 min (168 atoms) on 32 vCPUs.", "r²SCAN single point, 2 runs (24 k-points, spin-polarised, cell with vacuum): 13 min (112 atoms) and 25 min (168 atoms) on 32 vCPUs (Intel Xeon).", "r²SCAN single point, 16 runs (spin-polarised): from 41 s (56 atoms, 4 k-points, cell with vacuum) to 21 min (84 atoms, 54 k-points, cell with vacuum) on 16 vCPUs (AMD EPYC), summing to 85 min.", "r²SCAN single point with band energies (168 atoms, 24 k-points, bands at 14 k-points, spin-polarised, cell with vacuum): 39 min on 32 vCPUs (Intel Xeon).", "r²SCAN single point with band energies, 4 runs (spin-polarised): from 17 s (28 atoms, 18 k-points, bands at 1 k-point) to 16 min (140 atoms, 9 k-points, bands at 14 k-points, cell with vacuum) on 16 vCPUs (AMD EPYC), summing to 24 min.", "HSE06 single point with band energies (28 atoms, 18 k-points, bands at 6 k-points, spin-polarised): 97 s on 32 vCPUs (AMD EPYC).", "HSE06 single point, 2 runs (4 k-points, spin-polarised, cell with vacuum): 6.7 min (56 atoms) and 24 min (84 atoms) on 16 vCPUs (AMD EPYC).", "Together these used 106 vCPU-hours.", "These runs were for 5 cuts of its faces together."]}}